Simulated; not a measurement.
{"formula": "Ba2Eu2Sb2O", "space_group": "I4/mmm", "property": "Mössbauer parameters", "of": {"nucleus": "121Sb"}, "method": {"name": "r²SCAN+rVV10", "program": "dft", "known_error": "In our tests its isomer shifts missed 16 measured ones by 0.5 mm/s on average, and its quadrupole couplings missed 83 measured ones of various elements, three of them Sb's, by 10% in the median."}, "notes": ["The parameters are for atoms at rest. Velocities are for the γ ray of 37.13 keV. The coupling is eQVzz, for the ground level's tabulated quadrupole moment Q of −543 mb (Stone, IAEA, INDC(NDS)-0833, 2021).", "The hyperfine field rests on the calculated magnetic order, leaves out its orbital and dipolar parts, and isn't given as a value. At Sb in Pd₂MnSb it was 15% too large (Phys. Rev. C 13, OSTI 7362589).", "The isomer shift is against InSb, from the density at the nucleus by a straight line that is fitted to the measured shifts of 16 sites. In our tests that line put InSb itself at +0.47 mm/s, and not at zero. How well it ranks similar crystals hasn't been tested.", "Spin–orbit coupling is left out, which can move the gradients at and beside Eu and Sb. In our tests it moved some heavy elements' by next to nothing, and Bi's in Bi₂Se₃ by over half.", "The gradients are those of the magnetic state, whose order, uneven filling of the orbitals or slight distortion can give a site a gradient or an asymmetry that the structure's symmetry forbids.", "The remaining notes are on the crystal's structure and ground state.", "r²SCAN can make the volume of a compound of divalent Eu 5% too small."], "caution": "The crystal's structure or ground state is in some doubt; see the notes after the results.", "values": {"sites": {"Sb": {"isomer_shift_mm_per_s": 1.5, "quadrupole_coupling_mm_per_s": 0.32, "Vzz_1e21_V_per_m2": -0.74, "asymmetry": 0, "Vzz_axis": "along c (towards a neighbouring Ba)", "contact_hyperfine_field_T": null}}}, "structure": {"cell": {"a": 4.983, "c": 17.763}, "sites": [["Ba", "4e", 0, 0, 0.1677], ["Eu", "4c", 0, 0.5, 0], ["Sb", "4e", 0, 0, 0.3709], ["O", "2a", 0, 0, 0]], "relaxed_in": "r²SCAN+rVV10", "starting_structure": "a calculated one, made by putting other elements into a structure from the Materials Project or the Crystallography Open Database and relaxing it with the learned potential PET-OMat"}, "ground_state": {"method": "r²SCAN+rVV10", "program": "dft", "energy_above_hull_meV_per_atom": 0, "magnetic_order": "ferromagnetic", "kind_of_order_is_decided_in_this_method": false}, "notes_on_the_results": {"notes": ["At Sb the calculation gives a contact hyperfine field of −11.0 T, counted as positive along the crystal's net spin moment.", "By Löwdin's projections, Sb's valence shell holds 1.47 s and 3.94 p electrons, of which the p orbital along the axis of Vzz holds 1.33 electrons, and the two across it 1.30 each on average. These counts move charge from anions to cations, so they compare only between sites with like neighbours, and to about 0.03 electron. In our tests an imbalance of under 0.2 electron followed the gradient poorly. In a few test crystals an s electron was worth about −19 mm/s of shift, and a p electron +1.", "The remaining notes are on the crystal's structure and ground state.", "The magnetic order is undecided, since the lowest states are too close to rank with confidence.", "r²SCAN puts europium's filled 4f states too high, which often closes a gap, and then makes its magnetic order unreliable. In that functional the crystal's electrons nearly fill whole bands, so the real one may well be a semiconductor.", "Spin–orbit coupling takes the ground state's density of states at the Fermi level from 0.10 to 0.76 per eV per atom. So large a change may come from a sharp peak, and is then unreliable.", "r²SCAN+rVV10 can choose the wrong magnetic order in a metal."]}, "run_times": {"this_property": ["r²SCAN+rVV10 single point with electric field gradients, 2 runs (7 atoms, spin-polarised): 73 s (972 k-points) and 1.7 min (1,728 k-points) on 16 vCPUs (Intel Xeon).", "r²SCAN+rVV10 single point (7 atoms, 392 k-points, spin-polarised): 32 s on 16 vCPUs (Intel Xeon).", "Together these used 55 vCPU-minutes."]}}